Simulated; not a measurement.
{"formula": "CaF2", "space_group": "Pnma", "property": "Bader charges", "method": {"name": "r²SCAN, with Bader's analysis of the density", "program": "our DFT code", "known_error": "In our tests on over 100 crystals, our DFT code's and VASP's mean charges of an element differed by 0.01 e in the median, and by about 0.3 e at most, in perchlorates, where our DFT code's match a calculation with all the electrons."}, "notes": ["A Bader charge is not an oxidation state: in a salt it's usually smaller, and in an alloy it also counts how the atoms share the space.", "Our own script averages the atoms' charges, and gives any maximum of the density on a bond between two like atoms of a non-metal or metalloid to those atoms.", "The remaining notes are on the crystal's structure and ground state.", "A real form can lie above another if it is made at high pressure or temperature. DFT can also misrank two forms, as r²SCAN puts rutile above anatase, and hcp Co above bcc.", "The gap of a halide in r²SCAN is typically 25 to 35% too narrow, by our tests."], "values": {"mean_charges_e": {"Ca": 1.69, "F": -0.84}, "mean_basin_volumes_Å3": {"Ca": 11.1, "F": 12.9}}, "structure": {"cell": {"a": 5.927, "b": 3.563, "c": 6.972}, "sites": [["Ca", "4c", 0.2492, 0.25, 0.111], ["F", "4c", 0.3573, 0.25, 0.426], ["F", "4c", 0.479, 0.25, 0.8355]], "relaxed_in": "r²SCAN", "starting_structure": "a calculated one from the Materials Project"}, "ground_state": {"method": "r²SCAN", "program": "our DFT code", "energy_above_hull_meV_per_atom": 35, "magnetic_order": "none"}, "notes_on_the_results": {"notes": ["The remaining notes are on the crystal's structure and ground state.", "The crystal lies 35 meV per atom above another structure of this formula, a measured one (COD 2300449) in space group Fm-3m."]}, "run_times": {"this_property": ["Our DFT code, r²SCAN single point with Bader charges (12 atoms, 270 k-points): 13 s on 4 vCPUs (AMD EPYC)."]}}